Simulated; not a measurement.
{"step": "cyclo[CCCHCHCHCH]* → CCHCHCHCHC*", "face": "Ru(0001)", "about": "Part of a network of reactions for the thermal atomic layer deposition of Ru on itself. The slab was cut from the crystal at rev-vdW-DF2's lattice (a = 2.711, c = 4.276 Å), and is 6.4 Å thick, with its lowest 50% of atoms held. In rev-vdW-DF2's tests of this slab with Cl, CO and an adatom, a finer k-mesh than the energies' moved an energy of adsorption by up to 0.01 eV (0.5%), a wider cell (where the site was the same) by 0.01 eV (0.6%), and more held layers by 0.07 eV (3.3%), where the percentages are of those energies' mean size.", "method": "Plane-wave PAW DFT in our DFT code. rev-vdW-DF2 made the structures and vibrations, from starts that learned potentials proposed, and r²SCAN+rVV10, optB88-vdW and RPBE are single points on those structures. optB88-vdW is close kin to rev-vdW-DF2, so their agreement shows little, and RPBE has no dispersion, so it binds large fragments too weakly. A star marks what is adsorbed. Each fragment is alone in its cell on a clean face, where a film that grows is crowded and rough. Energies are electronic, with no zero-point energy unless they say so. The slab is Ru64, with its lowest 32 atoms held, in a cell of 1.02 nm² by 25 Å, with a dipole correction. Its k-mesh is 2×2 shifted for structures and 3×3 shifted for energies, which are extrapolated from a Gaussian smearing of 0.2 eV. Each energy had a search for lower electronic states. rev-vdW-DF2's also tested for a magnet, and the other methods have spin only where it found one. Wavenumbers are with the slab held still, so by the reduced mass the stretch of a bond to one of its atoms is too low, by up to about half where that atom is much the lighter. Reactants and products are each at their lowest found, and apart, from runs that aren't among those timed here. Atoms count as bonded within 1.22 times the sum of their covalent radii plus 0.1 Å, and hollows of different stacking aren't told apart.", "search": "The learned potential PET-MAD began 18 scans and 40 guesses with the bonds half made, and refined the lowest, which it also tried at 24 other places. Another learned potential climbed from 32 copies of the lowest tops. DFT tried 2 of the lowest paths, and a lower one may exist. Moves between sites and conformers are taken to be faster than the step. One calculator jumped between all these structures, which is the likely cause of any warning on its trajectory's energy.", "known_errors": ["Against 15 barriers of small molecules on Ru, Rh, Ir and NiAl, derived from measurements (three are those of functionals that match molecular beams, one of them RPBE), the mean absolute error was 0.41 eV (46% of the mean size) in rev-vdW-DF2, 0.50 (55%) in r²SCAN+rVV10, 0.35 (39%) in optB88-vdW and 0.16 (18%) in RPBE. On average rev-vdW-DF2 put the 7 from the gas 0.56 eV (77%) too low, the 5 splittings on the surface 0.29 eV (31%) too low and the 3 recombinations 0.28 eV (22%) too high. In rev-vdW-DF2, 29 differences between them of over 0.2 eV (0.87 on average) were 58% off, and 86% had the right sign. So rev-vdW-DF2 missed our pass mark (0.2 eV and 25%, with differences under 50% off and 85% right in sign). RPBE met it. Trends between faces are barely tested. No measured case had a halogen, a precursor or a large ligand, or was on Mo or a silicide.", "A random 162 steps were searched again on PET-MAD alone, about three times as hard and from another seed. In rev-vdW-DF2 its top was over 0.1 eV lower (about 14% of a typical barrier) in 24, and that much higher in 11. Only 10 of the lower ones were converged saddles that lead to the products, and those were at most 0.5 eV lower.", "As a test of the program alone, VASP made r²SCAN+rVV10 single points on the same structures for 1099 steps of smaller fragments without spin. Its barriers differed from our DFT code's by a mean 0.004 eV (0.6% of their mean size), and by at most 0.03."], "outcome": "The top is a saddle that was converged on DFT's forces, with a negative curvature along its mode. DFT relaxations from its two sides gave the structures before and after it. Those could stop at 0.05 eV/Å, so either may be a shelf and no true minimum.", "top_above_the_reactants_eV": {"rev-vdW-DF2": 0.79, "r²SCAN+rVV10": 0.81, "optB88-vdW": 0.84, "RPBE": 0.83, "range": "0.05 eV, 6% of their mean size (0.05 eV without RPBE)"}, "reaction_energy_eV": {"rev-vdW-DF2": -0.94, "r²SCAN+rVV10": -1.18, "optB88-vdW": -0.72, "RPBE": -0.4, "range": "0.78 eV, 96% of their mean size (0.46 eV without RPBE)", "signs": "agree"}, "rates": {"about": "By transition-state theory, at kT/h over the highest in free energy of the top and the two sides, with no tunnelling, diffusion or count of equivalent paths. Where two fragments meet, a constant is per site, and is to be multiplied by both coverages. The adsorbate's atoms vibrate harmonically on a rigid slab, with imaginary modes and those under 50 cm⁻¹ raised to that, which understates the entropy of what is loosely bound.", "°C": [200, 300, 400], "forward": {"rev-vdW-DF2_zero_point_change_to_the_top_eV": -0.09, "rev-vdW-DF2_prefactor_over_the_top_at_300_°C_per_s": "7.1e+12", "log10_rate_constant_per_s": {"rev-vdW-DF2": [5.3, 6.7, 7.7], "r²SCAN+rVV10": [5.1, 6.5, 7.5], "optB88-vdW": [4.8, 6.3, 7.3], "RPBE": [4.9, 6.4, 7.4], "range": [0.5, 0.4, 0.4], "range_without_RPBE": [0.5, 0.4, 0.4]}}, "backward": {"rev-vdW-DF2_zero_point_change_to_the_top_eV": -0.05, "rev-vdW-DF2_prefactor_over_the_top_at_300_°C_per_s": "1.4e+14", "log10_rate_constant_per_s": {"rev-vdW-DF2": [-3.9, -0.6, 1.6], "r²SCAN+rVV10": [-6.6, -2.9, -0.3], "optB88-vdW": [-2.0, 0.9, 2.9], "RPBE": [1.5, 3.8, 5.4], "range": [8.1, 6.7, 5.7], "range_without_RPBE": [4.6, 3.8, 3.2]}}}, "in_rev-vdW-DF2": {"apart": {"cyclo[CCCHCHCHCH]*": "C to 2 Ru (×2)", "CCHCHCHCHC*": "C to 3 Ru (×2); C to 1 Ru (×4)"}, "along_the_path": {"before": {"eV_against_the_top_on_the_structures_mesh": -0.7, "parting_C1–C2_Å": 1.46, "bonded": "C to 3 Ru (×2)"}, "top": {"eV_against_the_top_on_the_structures_mesh": 0.0, "parting_C1–C2_Å": 2.0, "bonded": "C to 3 Ru; C to 2 Ru"}, "after": {"eV_against_the_top_on_the_structures_mesh": -1.31, "parting_C1–C2_Å": 2.83, "bonded": "C to 3 Ru (×2); C to 1 Ru (×2)"}}, "at_the_top": {"bonds_to_the_slab_Å": {"C1–Ru(s)": [2.06, 2.1, 2.13], "C2–Ru(s)": [2.01, 2.03]}, "own_bonds_Å": {"C2–C3": 1.41, "C3–C5": 1.38, "C5–C7": 1.41, "C1–C9": 1.42, "C7–C9": 1.38}, "bader_charge_e": -0.69, "bader_charges_e": {"C1": -0.47, "C2": -0.38, "C3": -0.0, "C5": 0.01, "C7": 0.0, "C9": -0.01}, "work_function_eV": {"clean": 5.3, "with_it": 4.55}, "d_band_centre_of_the_bonded_atoms_when_clean_eV": -1.46, "largest_move_of_a_slab_atom_Å": 0.12, "wavenumbers_cm-1": "383i 52 106 121 238 261 293 361 410 526 577 581 674 772 877 896 947 979 1080 1153 1189 1209 1364 1376 1483 1532 3016 3035 3078 3094", "structure_Å": "C1 0.00 0.00 1.42; C2 1.32 1.49 1.55; C3 1.49 1.86 2.91; H4 2.28 2.59 3.09; C5 0.79 1.36 3.99; H6 1.02 1.77 4.98; C7 -0.10 0.28 3.91; H8 -0.53 -0.11 4.84; C9 -0.39 -0.39 2.73; H10 -0.97 -1.32 2.80; Ru(s) -1.45 -0.75 0.06; Ru(s) 1.36 -0.78 0.09; Ru(s) -0.09 1.63 0.10; Ru(s) 2.66 1.60 0.07"}}, "run_times": ["a search for a fragment's poses with the learned potential PET-MAD (74 atoms): 421 s on 16 vCPUs (AMD EPYC).", "a search for a step's saddles with the learned potential PET-MAD (74 atoms): 700 s on 16 vCPUs (AMD EPYC).", "rev-vdW-DF2 search for a saddle and its ends in our DFT code, with the learned potential PET-MAD choosing the steps, 2 runs (74 atoms): 301 to 309 s each on 16 vCPUs (AMD EPYC).", "rev-vdW-DF2 relaxation of a slab in our DFT code (64 atoms): 29 s on 16 vCPUs (AMD EPYC).", "rev-vdW-DF2 single point on a slab in our DFT code, with a search for lower electronic states, 3 runs (64 to 74 atoms): 18 to 319 s each on 16 vCPUs (AMD EPYC).", "r²SCAN+rVV10 single point on a slab in our DFT code, with a search for lower electronic states, 2 runs (64 to 74 atoms): 115 to 151 s each on 16 vCPUs (AMD EPYC).", "optB88-vdW single point on a slab in our DFT code, with a search for lower electronic states, 2 runs (64 to 74 atoms): 35 to 50 s each on 16 vCPUs (AMD EPYC).", "RPBE single point on a slab in our DFT code, with a search for lower electronic states, 2 runs (64 to 74 atoms): 31 to 44 s each on 16 vCPUs (AMD EPYC).", "searches for saddles and their ends with a learned potential, and not DFT (74 atoms): 18 s on one shared H100.", "rev-vdW-DF2 force constants of an adsorbate by finite differences in our DFT code, 2 runs (74 atoms): 397 to 719 s each on 16 vCPUs (AMD EPYC, Intel Xeon)."]}